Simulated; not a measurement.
{"formula": "Pb3O4", "space_group": "P4_2/mbc", "property": "vacancy", "of": {"defect": "Pb vacancy", "site": ["Pb", "8h", 0.1453, 0.1641, 0], "charge": 0}, "method": {"name": "r²SCAN supercell, relaxed in a fixed cell", "program": "dft", "known_error": "In 25 pure metals the vacancy's energy was 0.3 eV from the measured one on average and up to 1.1 eV off, and five vacancies other than O's in compounds with a gap were 0.2 to 1.1 eV too low; no alloy or metallic compound was checked, and of magnetic compounds only two oxides, whose O vacancies were 0.3 and 0.9 eV too high."}, "notes": ["It is in a supercell of 84 atoms that repeats every 11.1 Å.", "In the compound the chemical potential of Pb is at most its element's, and wherever it is lower, the vacancy costs less by as much.", "Only the neutral defect was calculated, though in a crystal with a gap a charged one may cost less.", "An element's sites are numbered in the order in which the structure lists them.", "The values leave out spin–orbit coupling.", "The remaining notes are on the crystal's structure and ground state.", "The gap in r²SCAN is typically 20 to 30% too narrow, by our tests."], "values": {"formation_energy_with_its_atom_put_in_its_element_eV": 5.34, "element_as": "fcc Pb (space group Fm-3m)", "change_of_net_moment_muB": 0.0}, "structure": {"cell": {"a": 8.902, "c": 6.631}, "sites": [["Pb", "4d", 0, 0.5, 0.25], ["Pb", "8h", 0.1453, 0.1641, 0], ["O", "8g", 0.3289, 0.8289, 0.25], ["O", "8h", 0.0945, 0.6342, 0]], "relaxed_in": "r²SCAN", "starting_structure": "a measured one from the Crystallography Open Database"}, "ground_state": {"method": "r²SCAN", "program": "dft", "energy_above_hull_meV_per_atom": 0, "magnetic_order": "none"}, "notes_on_the_results": {"notes": ["Of the sites that DFT relaxed, the cheapest is Pb2. With no atom moved, it would take 6.54 eV in a run without spin, and perhaps far less with spin.", "Relaxing moves the nearest atoms: 3 O by 0.07 to 0.41 Å outwards. That counts only the distance from the site, and the whole move is up to 1.53 Å. The distances that shorten by 0.4 Å or more, to under 3.6 Å, are 1 O–Pb from 3.78 to 2.13 Å, 1 Pb–Pb from 3.85 to 3.37 Å, 1 O–Pb from 3.78 to 3.16 Å, 1 O–O from 3.26 to 2.73 Å and 1 O–O from 4.67 to 3.39 Å. One further Pb atom moves by 0.7 Å.", "The crystal's gap in r²SCAN is 1.52 eV, and the vacancy leaves 2.0 empty states in it, about 0.8 eV above the valence band.", "A learned potential (PET-OMat) gave DFT its first guess, and found no other low minimum by pushing the atoms around this vacancy. From the undistorted crystal, DFT reached the same energy. Three further starting structures for DFT, on one of the sites, had a new bond between two of the vacancy's anions. Those gave no clearly lower form. Also relaxed: Pb2 from a starting structure with bonded anions, 0.34 eV higher (its largest move is O's 1.14 Å and its shortest new contact is O–O at 1.45 Å); Pb2 from a starting structure with bonded anions, 0.48 eV higher (its largest move is O's 1.14 Å, its shortest new contact is O–O at 1.44 Å and its highest filled level lies about 0.5 eV above the valence band). A further site was relaxed only with that potential, which puts Pb1 higher, though it can misrank them."]}, "run_times": {"this_property": ["The learned potential PET-OMat, relaxations of a supercell with a vacancy (83 atoms, 2 defect positions): 98 s on 16 vCPUs (AMD EPYC).", "r²SCAN relaxation in a fixed cell, 6 runs (4 k-points): from 40 s (84 atoms, 7 steps) to 3.2 min (83 atoms, 20 steps) on 16 vCPUs (AMD EPYC), summing to 9.8 min.", "r²SCAN single point, 12 runs (83 atoms): from 26 s (4 k-points) to 75 s (15 k-points) on 16 vCPUs (AMD EPYC), summing to 9.5 min.", "r²SCAN single point, 2 runs (28 atoms): 14 s (12 k-points) and 30 s (45 k-points) on 4 vCPUs (AMD EPYC).", "Together these used 5.6 vCPU-hours.", "Its runs, timed or not, include those on the perfect crystal, but not any shared ones behind its element's energy."]}}